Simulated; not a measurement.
{"formula": "BiOBr", "space_group": "P4/nmm", "property": "relaxed structure and ground state", "method": {"name": "r²SCAN+D3", "program": "dft", "in_general": "The crystal is relaxed with density functional theory in a plane-wave PAW code, using r²SCAN+D3, with spin. That is r²SCAN, a meta-GGA functional, with the D3(BJ) correction for dispersion forces. DFT starts from a learned potential's guess (PET-MAD or PET-OMat) where that lies near the starting structure, and from the starting structure too where the guess goes far. A few collinear magnetic orders are tried wherever a moment survives, and the relaxation keeps the starting symmetry unless such an order lowers it. All this is at 0 K, for perfectly ordered crystals, without zero-point energy, spin–orbit coupling or a Hubbard U. D3 adds an attraction between pairs of atoms, whose strength goes by their elements and their numbers of neighbours. It is used with Becke–Johnson damping and without its three-body term. D4 has one, but its pair terms differ too, since they depend on charges and have other fitted numbers. In the binding between layers, chains or molecules, that difference outweighed the triples in about half of 38 crystals that we compared. For some elements the pairs' strength can change abruptly with the number of neighbours, which put steps of up to 75 meV per atom in the energies of their measured crystals as we scaled the cells. Such steps turned up with Cr, Mn, Fe, Co, Ni, Ge, Mo, Tc, Ru, Pd, In, Sn, W, Re, Tl and Pb, though seldom with some of them.", "caveats": ["Spin–orbit coupling, which is left out, may narrow this gap. In our tests on 266 insulators with bismuth, pooled over methods from PBE and r²SCAN to hybrids and G₀W₀, it took 0.45 eV off the gap in the median, and up to 1.7."]}, "structure": {"origin_choice": 2, "cell": {"a": 3.918, "c": 8.201}, "sites": [["Bi", "2c", 0.25, 0.25, 0.1519], ["O", "2a", 0.75, 0.25, 0], ["Br", "2c", 0.25, 0.25, 0.6586]], "relaxed_in": "r²SCAN+D3", "starting_structure": "a measured one from the Crystallography Open Database", "before_relaxation": {"space_group": "P4/nmm", "origin_choice": 2, "cell": {"a": 3.916, "c": 8.077}, "sites": [["Bi", "2c", 0.25, 0.25, 0.154], ["O", "2a", 0.75, 0.25, 0], ["Br", "2c", 0.25, 0.25, 0.653]]}}, "values": {"volume_Å3_per_atom": 20.98, "density_g_per_cm3": 8.04, "formation_energy_eV_per_atom": -1.275, "band_gap_eV": 2.56, "least_direct_gap_eV": 2.79, "magnetic_order": "none"}, "measured": ["Measured at an unlisted temperature: a = 3.916 Å and c = 8.077 Å (Wyckoff, Crystal Structures, volume 1, 1963; COD 9009161). The relaxed volume is 1.6% larger. In the measured cell, the relaxed fractional coordinates put every atom within 0.05 Å of its measured place."], "notes_on_the_results": {"notes": ["Relaxed BiOBr: space group P4/nmm, 6 atoms in the primitive cell, 20.98 Å³ per atom, 8.04 g/cm³", "Neighbours: Bi has 4 O at 2.32 Å and 4 Br at 3.18 Å [BiO₄Br₄ square antiprism]. O has 4 Bi at 2.32 Å. Br has 4 Bi at 3.18 Å. The shortest Bi–Bi distance is 3.73 Å.", "The strongest bonds, judged by their lengths, form layers, and the shortest contact between those is Br–Br at 3.80 Å.", "Formation energy: −1.275 eV per atom, from rhombohedral Bi (space group R-3m), O₂ molecules and solid Br₂ (space group Cmce).", "Magnetism: no moments survive from a start with parallel spins.", "Band gap (r²SCAN+D3): 2.56 eV, indirect, from a point near k = (0.4, 0, 0.5) to Z. The least direct gap is 2.79 eV, at Z. Spin–orbit coupling, which is left out, may narrow this gap. In our tests on 266 insulators with bismuth, pooled over methods from PBE and r²SCAN to hybrids and G₀W₀, it took 0.45 eV off the gap in the median, and up to 1.7. Here k is in the reciprocal axes of the conventional cell."]}, "run_times": {"this_calculation": ["r²SCAN+D3 single point (6 atoms, 64 k-points, spin-polarised): 9 s on 4 vCPUs (AMD EPYC).", "r²SCAN+D3 relaxation, 2 runs (6 atoms): 10 s (294 k-points, 4 steps) and 27 s (64 k-points, 7 steps) on 4 vCPUs.", "r²SCAN+D3 single point with band energies, 2 runs (6 atoms, 64 k-points): 4 s (bands at 17 k-points) and 8 s (bands at 71 k-points) on 4 vCPUs (AMD EPYC).", "s-dftd3, D3 dispersion energies at several volumes (6 atoms): 1 s on 4 vCPUs (AMD EPYC).", "Together these used 3.9 vCPU-minutes."]}}